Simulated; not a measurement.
{"material": "amorphous SiO₂/largely crystalline HfO₂ with an oxide layer of 75% Tc and 25% Zr", "family": "dipole layers between amorphous silica and largely crystalline hafnia", "design": {"dopant": "Tc", "codopant": "Zr", "share": 25}, "added_cations_1e14_per_cm2": {"Tc": 5.44, "Zr": 1.81}, "method": "Learned potentials made this structure. NEP89 quenched the two films, and PET-MAD relaxed them, and then, with every mass set to 25 u, melted the middle of the stack at 5000 K, held it at 3200 K for 4.5 ps, cooled it to 1400 K in 9 ps and then to 100 K, and relaxed it. r²SCAN at 500 eV (PAW, Γ point, dipole correction) then relaxed it for up to 12 steps, towards 0.12 eV/Å. Atoms tagged 0 stayed where the potentials put them, and those tagged 2 moved as one body. The undoped stacks' and crystalline oxides' values were calculated beforehand in the DFT code, with the same PAW files. A threshold shift is the vacuum step of a blank, which is the same stack with a layer of HfO₂, less this stack's. In trials with Tc alone, no chain of bonds joined the silica to the hafnia in 8 of 11 cells. The shift of such a cell is that of two separate faces with the oxide between them, and not of a bonded gate stack.", "check_against_measurements": "This method missed its check: for six elements, differences between mean shifts were 0.32 V off, where 0.25 was allowed and predicting no change gives 0.44. That supports a large change's direction, and not its size. The other quantities are unchecked. No measured shift was compared for Tc. No measured shift was compared for Zr.", "limits": "There is no silicon channel, gate metal or fixed charge, and the layer was put at the interface by hand. The potentials have no explicit long-range electrostatics. PET-MAD's energies favour large dipoles more than r²SCAN's do, so it probably exaggerates differences between layers. The slab's free faces can set its gap. The melt's height is fixed by an assumed volume for each oxide, which the added thickness mostly repeats.", "note": "This is one small glass. Its step scatters from glass to glass by 0.6 to 1.2 V, depending on the layer, so only the mean of many is a prediction. A state's shares are as the DFT code divides it among the atoms, and another division would give other shares.", "zero_of_the_shifts": "The blank only adds HfO₂ to HfO₂, which should shift nothing, yet its vacuum step lies 0.26 ± 0.05 V from that of the stack with no layer, for an unknown cause. So the zero of these shifts is unsure by about that much, and those from the blank were mostly more negative than the measured ones. This layer's mean shift is negative from the blank and positive from the stack with no layer, so the calculation doesn't show which way it moves a threshold.", "r2SCAN": {"vacuum_step_hafnia_less_silica_eV": -0.353, "slab_gap_eV": 0.436, "highest_filled_state_shares": {"O": 0.96, "Si": 0.0, "Hf": 0.04, "Tc": 0.0, "Zr": 0.0}, "lowest_empty_state_shares": {"O": 0.47, "Si": 0.02, "Hf": 0.0, "Tc": 0.5, "Zr": 0.01}, "threshold_shift_V": -0.395, "largest_force_left_eV_per_angstrom": 1.03, "dopants": {"Tc": {"effective_coordination_number": 4.05, "oxygen_bond_angstrom": 1.731, "share_of_its_oxygens_on_Si": 0.23, "share_of_its_oxygens_on_Hf": 0.35}, "Zr": {"effective_coordination_number": 4.49, "oxygen_bond_angstrom": 2.013, "share_of_its_oxygens_on_Si": 0.22, "share_of_its_oxygens_on_Hf": 0.56}}, "Si_O_Si_bridges": 44, "oxygens_on_one_Si": 8, "O_O_bonds": 0}, "structure_from_the_learned_potentials": {"cell_angstrom": [10.5, 10.5, 31.0], "elements": "O Si Si O Si Si O O O O O O O O Si Si O Si O O Si O Si O O O O O O O O O Si Si Si Si O Si O O O O O O O O O Si Si Si O O Si O Si Si Si O O Si O Si O O O O O O O O Si O O O O Hf O Hf Hf O O Hf O O Hf O O O O O O O O O Hf O O O O Hf Hf O Hf Hf Hf O O Hf O Hf O O Hf Hf Hf O Hf O Hf Hf O Hf O O O O O O O O O O O O Hf O O Hf O O Hf Hf O O Tc Tc Zr Tc O O O O O O O O O O Tc O O O O O O Tc O Tc O O O O Zr O O O O", "tags": "001111010100100111101010100001111000001110011111100001000101111000001001212112212111211222221112121212211222212222211212111111122121111222211212111111111111111111111111111111111", "positions_angstrom": [[3.792, 8.636, 7.44], [7.759, 6.128, 5.707], [9.919, 1.262, 9.332], [6.302, 8.231, 12.142], [0.319, 8.655, 8.818], [2.405, 9.309, 10.759], [2.529, 9.743, 5.51], [3.891, 4.998, 9.56], [0.84, 8.974, 7.314], [9.762, 7.382, 8.804], [9.82, 1.981, 7.842], [0.315, 0.647, 5.822], [1.562, 8.276, 9.829], [5.934, 2.507, 5.416], [5.158, 8.145, 8.181], [7.531, 7.831, 13.146], [7.866, 3.04, 11.314], [3.185, 1.163, 8.835], [5.75, 5.966, 16.969], [5.305, 6.587, 7.799], [0.35, 3.648, 11.347], [7.894, 6.068, 7.318], [5.27, 5.019, 12.115], [7.062, 10.428, 5.37], [6.457, 3.285, 9.18], [6.581, 5.103, 5.258], [7.075, 1.338, 7.568], [5.059, 8.904, 5.133], [7.426, 7.683, 5.298], [5.151, 8.205, 9.786], [3.572, 8.732, 11.714], [2.357, 1.447, 13.448], [7.367, 4.124, 10.215], [0.003, 4.905, 5.845], [1.467, 10.311, 6.595], [2.9, 5.617, 5.64], [6.392, 8.9, 7.438], [5.436, 4.038, 5.724], [4.379, 3.722, 11.688], [4.464, 6.403, 11.855], [6.166, 1.084, 10.323], [0.161, 3.307, 5.692], [8.515, 2.015, 5.519], [6.518, 5.192, 11.072], [1.279, 9.926, 11.784], [0.147, 2.38, 10.333], [2.953, 2.533, 9.635], [7.524, 1.428, 11.23], [6.082, 1.74, 8.804], [7.073, 1.446, 5.95], [10.377, 5.223, 7.444], [4.625, 1.343, 8.148], [3.629, 8.592, 5.804], [8.536, 4.87, 9.388], [6.535, 8.962, 5.799], [9.963, 1.967, 6.222], [4.356, 5.309, 8.063], [1.866, 4.179, 11.203], [9.2, 5.596, 5.124], [3.27, 3.835, 10.512], [3.093, 10.464, 9.892], [4.919, 7.879, 11.375], [10.48, 10.22, 9.257], [1.372, 5.433, 5.172], [4.016, 4.548, 5.052], [2.956, 5.472, 7.265], [5.168, 4.098, 7.339], [2.117, 0.875, 7.669], [1.718, 1.382, 18.835], [3.246, 7.139, 5.232], [9.157, 5.873, 8.297], [8.637, 4.903, 14.478], [4.252, 7.411, 25.948], [8.027, 4.322, 20.933], [0.755, 10.225, 25.903], [6.058, 10.077, 21.603], [8.608, 5.213, 18.362], [0.754, 3.606, 24.413], [4.255, 8.857, 24.426], [8.683, 9.684, 15.858], [6.006, 5.02, 23.931], [5.646, 7.664, 18.214], [5.366, 9.207, 19.84], [4.318, 9.106, 22.333], [4.254, 3.605, 24.415], [4.477, 9.063, 17.459], [9.225, 1.649, 21.534], [6.006, 10.27, 23.941], [0.753, 4.971, 25.888], [7.752, 10.225, 25.902], [7.756, 4.972, 25.888], [2.504, 5.019, 23.932], [4.146, 3.813, 22.265], [3.466, 4.129, 16.944], [2.514, 9.947, 21.819], [7.752, 2.167, 25.944], [0.716, 3.809, 22.215], [7.752, 7.412, 25.946], [10.013, 5.08, 11.257], [6.003, 6.267, 25.518], [0.783, 7.902, 19.978], [4.252, 2.165, 25.946], [0.754, 8.859, 24.428], [9.101, 9.339, 18.056], [4.443, 2.684, 20.639], [2.505, 2.49, 24.13], [9.504, 7.744, 24.136], [7.754, 8.858, 24.427], [9.503, 10.271, 23.946], [2.379, 4.832, 21.815], [6.003, 7.744, 24.135], [2.503, 10.272, 23.943], [9.503, 6.266, 25.518], [9.502, 1.024, 25.527], [2.504, 6.267, 25.518], [6.207, 1.658, 21.183], [9.473, 10.15, 21.751], [0.754, 2.167, 25.942], [0.564, 2.482, 20.673], [6.003, 1.02, 25.525], [7.745, 9.165, 22.361], [7.943, 1.746, 19.985], [9.417, 6.746, 20.563], [1.084, 0.851, 21.609], [4.987, 4.219, 19.498], [1.861, 6.433, 20.872], [10.074, 9.602, 19.901], [9.503, 2.492, 24.132], [4.258, 10.223, 25.9], [6.645, 6.529, 19.89], [4.255, 4.971, 25.888], [3.798, 0.728, 20.874], [0.708, 8.854, 22.147], [2.402, 9.191, 19.853], [3.952, 10.27, 18.911], [9.505, 5.019, 23.93], [6.002, 2.492, 24.131], [7.752, 3.606, 24.413], [2.504, 7.745, 24.136], [2.431, 3.358, 20.375], [8.562, 2.686, 17.181], [2.504, 1.022, 25.525], [9.705, 2.729, 19.19], [0.754, 7.411, 25.947], [8.001, 0.098, 14.528], [2.664, 5.641, 17.441], [6.679, 5.407, 15.246], [8.174, 5.702, 19.936], [8.348, 1.663, 15.308], [1.962, 9.471, 14.547], [6.382, 10.34, 14.827], [7.13, 2.978, 18.615], [8.476, 9.121, 13.361], [0.195, 2.644, 16.634], [7.612, 0.916, 12.737], [6.898, 3.597, 16.267], [0.403, 10.35, 16.998], [7.75, 10.313, 20.273], [9.735, 5.351, 13.123], [7.474, 8.285, 17.938], [10.293, 0.572, 13.965], [10.411, 3.522, 12.947], [8.568, 0.907, 10.109], [2.654, 1.238, 16.285], [8.457, 0.873, 17.946], [1.354, 0.102, 13.474], [4.617, 1.714, 18.533], [1.231, 1.337, 17.169], [3.614, 6.627, 18.519], [2.301, 6.528, 16.07], [6.992, 7.249, 14.545], [1.22, 5.232, 18.211], [5.352, 3.5, 17.753], [5.654, 4.855, 13.667], [0.505, 6.197, 13.754], [0.002, 7.878, 18.178], [8.512, 6.649, 12.529]]}, "structure_after_r2SCAN": {"cell_angstrom": [10.5, 10.5, 31.0], "elements": "O Si Si O Si Si O O O O O O O O Si Si O Si O O Si O Si O O O O O O O O O Si Si Si Si O Si O O O O O O O O O Si Si Si O O Si O Si Si Si O O Si O Si O O O O O O O O Si O O O O Hf O Hf Hf O O Hf O O Hf O O O O O O O O O Hf O O O O Hf Hf O Hf Hf Hf O O Hf O Hf O O Hf Hf Hf O Hf O Hf Hf O Hf O O O O O O O O O O O O Hf O O Hf O O Hf Hf O O Tc Tc Zr Tc O O O O O O O O O O Tc O O O O O O Tc O Tc O O O O Zr O O O O", "tags": "001111010100100111101010100001111000001110011111100001000101111000001001212112212111211222221112121212211222212222211212111111122121111222211212111111111111111111111111111111111", "positions_angstrom": [[3.792, 8.636, 7.44], [7.759, 6.128, 5.707], [9.909, 1.24, 9.325], [6.352, 8.063, 12.11], [0.331, 8.65, 8.824], [2.437, 9.309, 10.769], [2.529, 9.743, 5.51], [3.893, 4.99, 9.549], [0.84, 8.974, 7.314], [9.766, 7.38, 8.807], [9.82, 1.981, 7.842], [0.315, 0.647, 5.822], [1.567, 8.281, 9.855], [5.934, 2.507, 5.416], [5.158, 8.145, 8.181], [7.613, 7.722, 13.092], [7.877, 2.996, 11.299], [3.186, 1.157, 8.829], [5.44, 6.354, 16.658], [5.305, 6.587, 7.799], [0.382, 3.606, 11.32], [7.894, 6.068, 7.318], [5.224, 4.994, 12.085], [7.062, 10.428, 5.37], [6.45, 3.292, 9.185], [6.581, 5.103, 5.258], [7.075, 1.338, 7.568], [5.059, 8.904, 5.133], [7.426, 7.683, 5.298], [5.183, 8.206, 9.78], [3.622, 8.723, 11.696], [2.572, 1.724, 13.123], [7.375, 4.11, 10.225], [0.003, 4.905, 5.845], [1.467, 10.311, 6.595], [2.9, 5.617, 5.64], [6.392, 8.9, 7.438], [5.436, 4.038, 5.724], [4.395, 3.667, 11.631], [4.421, 6.365, 11.756], [6.142, 1.078, 10.288], [0.161, 3.307, 5.692], [8.515, 2.015, 5.519], [6.541, 5.156, 11.128], [1.372, 9.968, 11.839], [0.159, 2.344, 10.32], [2.923, 2.534, 9.596], [7.486, 1.393, 11.2], [6.075, 1.752, 8.789], [7.073, 1.446, 5.95], [10.377, 5.223, 7.444], [4.625, 1.343, 8.148], [3.629, 8.592, 5.804], [8.526, 4.873, 9.387], [6.535, 8.962, 5.799], [9.963, 1.967, 6.222], [4.356, 5.309, 8.063], [1.879, 4.182, 11.188], [9.2, 5.596, 5.124], [3.27, 3.817, 10.482], [3.111, 10.463, 9.892], [4.939, 7.835, 11.351], [10.485, 10.209, 9.262], [1.372, 5.433, 5.172], [4.016, 4.548, 5.052], [2.956, 5.472, 7.265], [5.168, 4.098, 7.339], [2.117, 0.875, 7.669], [1.086, 1.287, 18.668], [3.246, 7.139, 5.232], [9.157, 5.873, 8.297], [8.479, 4.753, 14.358], [3.742, 7.224, 25.851], [7.232, 4.036, 20.719], [0.245, 10.038, 25.806], [5.554, 9.944, 21.583], [7.909, 4.861, 18.088], [0.244, 3.418, 24.316], [3.745, 8.67, 24.329], [8.402, 9.524, 15.708], [5.496, 4.833, 23.834], [5.401, 7.766, 18.081], [4.956, 9.085, 19.786], [3.819, 8.942, 22.232], [3.743, 3.418, 24.318], [4.14, 9.076, 17.357], [8.806, 1.567, 21.489], [5.496, 10.083, 23.844], [0.243, 4.784, 25.791], [7.242, 10.038, 25.805], [7.246, 4.785, 25.791], [1.994, 4.832, 23.835], [3.658, 3.641, 22.113], [3.679, 4.274, 16.473], [1.993, 9.77, 21.765], [7.241, 1.98, 25.847], [0.24, 3.6, 22.116], [7.241, 7.225, 25.849], [10.005, 4.999, 11.279], [5.493, 6.08, 25.421], [0.34, 7.66, 19.917], [3.742, 1.978, 25.849], [0.244, 8.672, 24.331], [8.983, 9.163, 17.83], [3.878, 2.506, 20.484], [1.995, 2.303, 24.034], [8.994, 7.557, 24.039], [7.244, 8.671, 24.33], [8.993, 10.084, 23.849], [1.892, 4.638, 21.743], [5.493, 7.557, 24.038], [1.993, 10.084, 23.846], [8.993, 6.079, 25.421], [8.992, 0.836, 25.43], [1.993, 6.08, 25.421], [5.634, 1.572, 21.182], [8.978, 10.011, 21.645], [0.244, 1.98, 25.846], [0.066, 2.346, 20.54], [5.493, 0.833, 25.428], [7.236, 8.993, 22.241], [7.362, 1.78, 20.114], [9.003, 6.221, 20.284], [0.552, 0.638, 21.362], [4.671, 3.846, 19.171], [1.416, 6.2, 20.739], [9.459, 9.194, 19.85], [8.993, 2.305, 24.035], [3.748, 10.036, 25.803], [6.294, 6.42, 19.676], [3.745, 4.784, 25.791], [3.281, 0.558, 20.817], [0.209, 8.68, 22.08], [1.907, 8.964, 19.814], [3.426, 10.014, 18.9], [8.994, 4.832, 23.833], [5.492, 2.304, 24.035], [7.242, 3.419, 24.316], [1.994, 7.558, 24.039], [1.933, 3.22, 20.227], [8.227, 2.5, 17.158], [1.994, 0.835, 25.429], [9.106, 2.803, 19.157], [0.244, 7.224, 25.85], [7.676, -0.034, 14.425], [2.795, 5.696, 17.121], [6.414, 5.374, 15.291], [7.634, 5.364, 19.699], [8.001, 1.511, 15.232], [2.541, 9.811, 14.437], [6.077, 10.117, 14.683], [6.588, 2.099, 18.267], [8.416, 9.112, 13.255], [-0.227, 2.593, 16.458], [7.431, 0.841, 12.695], [6.555, 3.548, 16.238], [0.372, 10.142, 16.63], [7.285, 10.368, 20.276], [9.672, 5.166, 13.176], [7.261, 8.285, 17.879], [10.685, 0.739, 14.095], [10.458, 3.427, 12.923], [8.56, 0.876, 10.107], [2.306, 1.541, 16.247], [8.696, 0.673, 17.767], [1.688, 0.329, 13.428], [3.903, 1.431, 18.445], [0.81, 1.275, 16.957], [3.54, 6.526, 18.461], [2.502, 6.775, 15.893], [7.178, 7.056, 14.476], [1.325, 5.099, 17.667], [4.863, 2.94, 17.506], [5.489, 4.875, 13.653], [0.402, 5.923, 13.987], [-0.149, 7.676, 18.042], [8.717, 6.626, 12.514]]}, "run_times": ["melt and quench of 2 cells with the learned potential PET-MAD, 64 runs (177 atoms): 2,389 to 5,946 s each on 4 vCPUs (AMD EPYC, Intel Xeon).", "r²SCAN relaxation, 128 runs (177 atoms): 175 to 1,146 s each on 16 vCPUs (AMD EPYC, Intel Xeon).", "HSE06 single point, 2 runs (177 atoms): 829 to 1,433 s each on 16 vCPUs (AMD EPYC, Intel Xeon)."]}